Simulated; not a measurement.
{"formula": "Na3MoO3N", "space_group": "Pmn2_1", "property": "a calculation that gave no result", "of": {"calculation": "a switching path"}, "method": {"name": "a switching path, for the crystal as relaxed in r²SCAN", "program": "The DFT code for the ground state"}, "notes": ["The remaining notes are on the crystal's structure and ground state.", "In a wide-gap oxide of Ti, V, Nb, Ta, Mo or W, the gap in r²SCAN is typically 0 to 15% below the measured edge of absorption, by our tests."], "structure": {"cell": {"a": 7.281, "b": 6.204, "c": 5.554}, "sites": [["Na", "2a", 0, 0.1697, 0], ["Na", "4b", 0.2433, 0.329, 0.4977], ["Mo", "2a", 0, 0.8282, 0.4869], ["O", "2a", 0, 0.1101, 0.585], ["O", "4b", 0.208, 0.6875, 0.5868], ["N", "2a", 0, 0.8251, 0.1758]], "relaxed_in": "r²SCAN", "starting_structure": "a measured one from the Crystallography Open Database"}, "ground_state": {"method": "r²SCAN", "program": "dft", "energy_above_hull_meV_per_atom": 0, "magnetic_order": "none"}, "notes_on_the_results": {"notes": ["The polarisation would be the change from a reference, a non-polar structure halfway to the reversed crystal, and each near one that DFT was given couldn't be relaxed, or changed too far as it relaxed. The search went on to far references, which take a large shear, or a shift of over 1.2 Å for some atom or 0.56 Å as a root mean square. Their paths' values are printed only for comparison, since a real crystal may well not switch by so long a route. A far one, in space group Cmcm, lies 219 meV per atom above the crystal. Its unrelaxed path's barrier is 219 meV per atom, and it carries 98.2 μC/cm². Of two far references that were found, DFT was given only the one that a learned potential, PET-OMat, chose after relaxing each itself. No value here is the potential's."]}, "run_times": {"this_calculation": ["r²SCAN relaxation, 4 runs (16 atoms): from 11 s (48 k-points, 6 steps) to 30 s (36 k-points, 15 steps) on 4 vCPUs (AMD EPYC), summing to 84 s.", "r²SCAN single point, 2 runs (16 atoms): 11 s (180 k-points) and 14 s (192 k-points) on 4 vCPUs (AMD EPYC).", "The learned potential PET-OMat, screening of polarisation-switching paths (16 atoms, 2 paths): 11 s on 4 vCPUs (Intel Xeon).", "r²SCAN single point with band energies (16 atoms, 48 k-points, bands at 68 k-points): 8 s on 16 vCPUs (AMD EPYC).", "r²SCAN single point with band energies (16 atoms, 48 k-points, bands at 16 k-points): 8 s on 4 vCPUs (AMD EPYC).", "r²SCAN single point with Berry-phase polarisation, 2 runs (16 atoms, 200 k-points): 39 to 61 s each on 4 vCPUs (AMD EPYC).", "r²SCAN single point with Berry-phase polarisation, 9 runs (16 atoms, 200 k-points): 28 to 74 s each on 16 vCPUs, summing to 5.5 min.", "Together these used 1.8 vCPU-hours."]}}